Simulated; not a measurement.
{"formula": "AuSn", "space_group": "P6_3/mmc", "property": "a structure, formation energy and energy above competing phases from up to four learned potentials", "method": {"name": "a look by learned potentials, starting from the crystal as relaxed in r²SCAN", "program": "UPET 0.3.1; MACE 0.3.16; ASE 3.30", "run_in": "the learned potential PET-MAD", "as_run": ["Learned potentials relaxed the crystal again, with its symmetry kept, so the structure and all values here come from their relaxations and not from DFT's. They give no moments and no gap. This is PET-MAD's structure."], "in_general": "Up to four learned potentials, and not DFT, relax the crystal, its elements and its likeliest competing phases: PET-MAD 1.6 and PET-OMATPES, which learned r²SCAN, and PET-OMat and MACE-MPA-0, which learned PBE. The first that suits it gives the values. None has dispersion or tells magnetic orders apart. For nine in ten dense, nonmagnetic crystals, volume was within 1% of r²SCAN's, and energy above competing phases within 25 meV per atom. ASE relaxes each structure, and our own scripts compare their energies. A gas is taken as a solid, with a fixed correction to r²SCAN's gas in the potentials that learned that functional."}, "notes": ["potential | learned from | space group | volume (Å³ per atom) | formation energy (eV per atom) | height above the lowest mixture (meV per atom)", "Fixed settings of the potentials' relaxations of a crystal and its competing phases, unless a run says otherwise: BFGS moves the atoms and the cell together, in steps of up to 0.15 Å, until the forces are under 0.003 eV/Å or ten energies in a row lie within 0.04 meV per atom. It stops after 300 steps, or fewer in a cell of over 20 atoms, and has then settled only if its energy moved by under 2 meV per atom in the last fifth of those steps."], "structure": {"cell": {"a": 4.355, "c": 5.602}, "sites": [["Au", "2a", 0, 0, 0], ["Sn", "2c", "1/3", "2/3", 0.25]], "relaxed_in": "r²SCAN", "starting_structure": "a measured one from the Crystallography Open Database"}, "values": {"volume_in_a_learned_potential_at_its_own_relaxed_structure_in_Å³_per_atom": 22.97, "formation_energy_in_a_learned_potential_at_its_own_relaxed_structures_in_eV_per_atom": -0.119, "energy_above_competing_phases_in_a_learned_potential_at_its_own_relaxed_structures_in_meV_per_atom": -30}, "notes_on_the_results": {"notes": ["Learned potentials relaxed the crystal again, with its symmetry kept, so the structure and all values here come from their relaxations and not from DFT's. They give no moments and no gap. This is PET-MAD's structure.", "Relaxed AuSn: space group P6_3/mmc, 4 atoms in the primitive cell, 22.97 Å³ per atom, 11.41 g/cm³", "{\"group\": \"P6_3/mmc\", \"cell\": {\"a\": 4.35, \"c\": 5.606}, \"sites\": [[\"Au\", \"2a\", 0, 0, 0], [\"Sn\", \"2c\", \"1/3\", \"2/3\", 0.25]]}", "Neighbours: Au has 2 Au at 2.80 Å and 6 Sn at 2.88 Å. Sn has 6 Au at 2.88 Å. The shortest Sn–Sn distance is 3.76 Å.", "PET-MAD | r²SCAN | P6_3/mmc | 22.97 | −0.119 | −30", "PET-OMATPES | r²SCAN | P6_3/mmc | 23.02 | −0.125 | −32", "PET-OMat | PBE | P6_3/mmc | 23.87 | −0.210 | −44", "MACE-MPA-0 | PBE | P6_3/mmc | 23.85 | −0.182 | −37", "Each potential's energies are on its own scale. It relaxed the elements too, and the listed phases that were likeliest to compete: 16 compounds of other formulas. In PET-MAD the energy above these competing phases is −30 meV per atom, which is the height above the mixture.", "In PET-MAD, the lowest mixture is 83% Au₂Sn₃ (from our own calculations, space group Pnma) and 17% elemental Au (space group Fm-3m), by atoms. In PET-OMATPES, it is 62% Au₂Sn₃ (from our own calculations, space group Pnma) and 38% Au₂Sn (from Alexandria, space group Pnma), by atoms. In PET-OMat, it is 62% Au₁₉Sn₁₆ (structure by analogy, space group P1) and 38% Au₃Sn₄ (from Alexandria, space group R-3m, relaxed from C2/m), by atoms. In MACE-MPA-0, it is 56% Au₅Sn₄ (structure by analogy, space group C2) and 44% Au₃Sn₄ (from Alexandria, space group R-3m, relaxed from C2/m), by atoms.", "Relaxing the crystal took 4 steps in PET-MAD, 2 steps in PET-OMATPES (from PET-MAD's result), 6 steps in PET-OMat and 8 steps in MACE-MPA-0."]}, "run_times": {"this_calculation": ["The learned potentials MACE-MPA-0, PET-MAD, PET-OMat and PET-OMATPES, relaxation in each, 21 runs: from 14 s (4 atoms) to 88 s (27 atoms) on 4 vCPUs, summing to 11 min."]}}